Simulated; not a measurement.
{"formula": "W2Co3Ir3", "space_group": "Pm", "property": "magnetic moments under pressure", "method": {"name": "r²SCAN, from cells of slightly less and more volume with the shape and atoms relaxed, at 0 K", "program": "dft", "known_error": "In our tests of r²SCAN on three strongly magnetic metals, the net moment's fall with pressure was within 12% of the measured one in two of them, but three times too small in YFe₂, and in 29 crystals whose d ln m/d ln V was 1 or more, another meta-GGA found no magnetic order in half, and typically differed by a factor of two in the rest."}, "notes": ["The values leave out spin–orbit coupling.", "The remaining notes are on the crystal's structure and ground state.", "r²SCAN puts the magnetic metals Cr, Fe and Co too low in energy beside many of their compounds, so one that has been made can seem unstable, most of all where that element is among its competing phases.", "r²SCAN can give a metal moments that are too large, or that the real one lacks, and can choose the wrong order."], "caution": "The crystal's structure or ground state is in some doubt; see the notes after the results.", "values": {"log_moment_slope_with_log_volume": 2.65, "hydrostatic_bulk_modulus_GPa": 294}, "structure": {"cell": {"a": 5.32, "b": 4.275, "c": 5.335, "beta": 119.46}, "sites": [["W", "1a", 0, 0, 0], ["W", "1b", 0.3229, 0.5, 0.6617], ["Co", "1a", 0.4804, 0, 0.9881], ["Co", "1a", 0.991, 0, 0.496], ["Co", "1b", 0.328, 0.5, 0.1523], ["Ir", "1a", 0.4844, 0, 0.4819], ["Ir", "1b", 0.82, 0.5, 0.1598], ["Ir", "1b", 0.8375, 0.5, 0.6591]], "relaxed_in": "r²SCAN", "starting_structure": "a calculated one from the Open Quantum Materials Database"}, "ground_state": {"method": "r²SCAN", "program": "dft", "energy_above_hull_meV_per_atom": 50, "magnetic_order": "antiferromagnetic", "kind_of_order_is_decided_in_this_method": false}, "notes_on_the_results": {"notes": ["With 2% less and more volume (steps of 0.02 in ln V), and the shape and atoms relaxed, in the same magnetic order, the pressure changes by +6.15 and −5.62 GPa, which is a bulk modulus of 294 GPa. Each 1% of volume changes a by 0.35%, b by 0.33% and c by 0.33%, and the angles too.", "The integral of the spin density's size, which is 0.65 μB per atom, changes by −5.60% when squeezed and by +4.99% when stretched, so d ln m/d ln V is 2.65.", "The remaining notes are on the crystal's structure and ground state.", "The magnetic order is undecided, since the lowest states are too close to rank with confidence."]}, "run_times": {"this_property": ["r²SCAN relaxation in a fixed cell, 7 runs (16 atoms, 420 k-points, spin-polarised): from 73 s (2 steps) to 2.5 min (4 steps) on 16 vCPUs (Intel Xeon), summing to 14 min."]}}